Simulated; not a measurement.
{"formula": "LiScVF6", "space_group": "P4_2nm", "property": "magnetocrystalline anisotropy and orbital moments", "method": {"name": "r²SCAN with spin–orbit coupling, in the projected form, by second variation, without the spins' canting", "program": "dft", "known_error": "On insulators with first-row d³ or high-spin d⁵ ions in our tests, it missed the measured anisotropy by up to 0.35 meV per magnetic atom. On eight of those in the DFT code, second variation missed by up to 0.13 meV, which was half of that crystal's measured value, and gave the wrong sign for one with a tiny anisotropy. r²SCAN has no unique form for spins that can tilt. On 60 random magnets with small cells, in the DFT code but with older PAW data and coarser k-meshes, the spin–orbit part in its multicollinear form, which we trust less, differed from the projected form's by a median of 21%, and had the other sign for 6."}, "notes": ["These values belong to the calculated collinear order, which may well not be the real one, and another order would have others.", "The anisotropy is for 0 K, and includes the dipolar energy. We haven't tested the orbital moments against measurements.", "The remaining notes are on the crystal's structure and ground state.", "In our tests on five chlorides and bromides, the gap in r²SCAN with a U was up to 1.5 eV too narrow. We have tested no fluoride, whose gap may be several eV too narrow.", "r²SCAN+U can choose the wrong magnetic order, or give one to a crystal that really has none."], "caution": "Some of these results are doubtful; see the notes after them.", "values": {"anisotropy_constant_MJ_per_m3": -0.04, "anisotropy_energy_meV_per_magnetic_atom": -0.027, "easy_plane_at_right_angles_to": "c", "direction_is_clear_of_the_known_error": false, "spin_magnetisation_T": 0.33, "orbital_moments_μB": {"spins along c": {"V": -0.025}, "spins along a": {"V": -0.026}}}, "structure": {"cell": {"a": 4.771, "c": 9.406}, "sites": [["Li", "2a", 0, 0, 0], ["Sc", "2a", 0, 0, 0.3343], ["V", "2a", 0, 0, 0.6684], ["F", "4c", 0.1934, 0.1934, 0.1706], ["F", "4c", 0.1985, 0.1985, 0.4963], ["F", "4c", 0.2001, 0.2001, 0.8364]], "relaxed_in": "r²SCAN+U (U = 1 eV on V)", "starting_structure": "a calculated one from the Alexandria database"}, "ground_state": {"method": "r²SCAN+U", "program": "dft", "energy_above_hull_meV_per_atom": 10, "magnetic_order": "ferromagnetic", "kind_of_order_is_decided_in_this_method": false}, "notes_on_the_results": {"notes": ["Spin–orbit coupling is added to the collinear state by second variation. In r²SCAN the spin moments within atomic spheres are V 2.25 μB. This calculation leaves out the U, so its moments and gap differ from the ground state's. Without spin–orbit coupling, and on a rough k-mesh, the gap is about 1.9 eV.", "The spins come out lying in the plane at right angles to c. Along c they cost 0.0270 meV per magnetic atom more, so K = −0.040 MJ/m³. K is less than semilocal functionals usually miss by in an insulator, so which direction is easier isn't settled.", "In meV per magnetic atom, the energy along a less that along c is made of −0.0244 from spin–orbit coupling in second variation and −0.0026 from the dipolar fields between the atoms (without a sample's shape). Half the change in each element's spin–orbit energy is Li +0.0000, Sc +0.0009, V −0.0246, F −0.0008. That splits what two elements cause together equally between them, and would add up to the first part if second order were exact.", "Orbital moments are means over a site's atoms, projected on orthogonalised (Löwdin) atomic orbitals, in second variation, and positive where parallel to the atom's spin.", "The anisotropy field 2|K|/M would be 0.311 T, but no field, magnetic hardness or energy product is given as a value, since K's sign isn't settled.", "The dipolar part is summed over the spin density of the run without spin–orbit coupling. It leaves out each atom's field on itself, taking an atom to be all the points that lie nearest to it. With touching spheres as the atoms, it would be −0.0073 meV per magnetic atom, in place of −0.0026.", "In its projected form, r²SCAN sees the spin density only along the direction that is being tested, so a tilt of the spins away from that direction has no exchange field. Symmetry lets the spins cant when they lie along some of these directions. The projected form leaves out the energy of that canting, which can exceed the whole anisotropy, and reverse its sign. Second variation in the multicollinear form, which includes canting but can also give an ion a false anisotropy, above all one of spin ½, would make the whole energy along a less that along c −0.0277 meV per magnetic atom, in place of −0.0270.", "The finest k-mesh has 600 points, with a smearing of 0.05 eV. The directions are compared by their free energies at that smearing. The PAW data and the cutoff, of 627 eV, are the defaults of the DFT code.", "The remaining notes are on the crystal's structure and ground state.", "The crystal lies 10 meV per atom above another structure of this formula, one built by analogy with a form of LiMnVF₆, in space group P321.", "The magnetic order is undecided, since the lowest states are too close to rank with confidence.", "The gap depends on the order: in r²SCAN+U and on the same k-points, another state, with opposed spins and no net moment, has a gap that is 0.06 eV wider."]}, "run_times": {"this_property": ["r²SCAN single point (18 atoms, 75 k-points, spin-polarised): 39 s on 4 vCPUs (Intel Xeon).", "NumPy and SciPy, dipolar sum over the spin density: 26 s on 4 vCPUs (Intel Xeon).", "r²SCAN single point with force-theorem magnetic anisotropy, continued from the converged state, 2 runs (18 atoms, 75 k-points, 600-point k-mesh for the non-self-consistent bands, spin-polarised): 5.4 to 6.0 min each on 4 vCPUs (Intel Xeon).", "Together these used 50 vCPU-minutes."]}}